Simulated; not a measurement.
{"formula": "Ti2Co3Ga2", "space_group": "R-3m", "property": "Bader charges", "method": {"name": "r²SCAN, with Bader's analysis of the density", "program": "our DFT code", "known_error": "In our tests on over 100 crystals, our DFT code's and VASP's mean charges of an element differed by 0.01 e in the median, and by about 0.3 e at most, in perchlorates, where our DFT code's match a calculation with all the electrons."}, "notes": ["Sites are numbered by element in the order of the structure's list, and are given only where an element's atoms differ by 0.05 e or more.", "A Bader charge is not an oxidation state: in a salt it's usually smaller, and in an alloy it also counts how the atoms share the space.", "Our own script averages the atoms' charges, and gives any maximum of the density on a bond between two like atoms of a non-metal or metalloid to those atoms.", "Electrons between the atoms, as in an electride, count as an atom's unless the density has a maximum there.", "The remaining notes are on the crystal's structure and ground state.", "r²SCAN puts the magnetic metals Cr, Fe and Co too low in energy beside many of their compounds, so one that has been made can seem unstable, most of all where that element is among its competing phases.", "r²SCAN can give a metal moments that are too large, or that the real one lacks, and can choose the wrong order."], "structure": {"cell": {"a": 4.135, "c": 19.005}, "sites": [["Ti", "6c", 0, 0, 0.3843], ["Co", "3a", 0, 0, 0], ["Co", "6c", 0, 0, 0.2568], ["Ga", "6c", 0, 0, 0.1295]], "relaxed_in": "r²SCAN", "starting_structure": "a calculated one from the Alexandria database"}, "values": {"mean_charges_e": {"Ti": 1.35, "Co": -0.91, "Ga": 0.01}, "charges_of_unlike_sites_e": {"Co1": -0.62, "Co2": -1.05}, "mean_basin_volumes_Å3": {"Ti": 9.8, "Co": 14.5, "Ga": 15.4}}, "ground_state": {"method": "r²SCAN", "program": "our DFT code", "energy_above_hull_meV_per_atom": 161, "magnetic_order": "antiferromagnetic"}, "run_times": {"this_property": ["Our DFT code, r²SCAN single point with Bader charges (14 atoms, 675 k-points, spin-polarised): 31 s on 16 vCPUs (AMD EPYC)."]}}